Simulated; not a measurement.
{"formula": "YInS3", "space_group": "P2_1/m", "property": "lattice thermal conductivity", "of": {"temperature_K": 300}, "method": {"name": "the phonons' Boltzmann equation with three-phonon, four-phonon and isotope scattering, and wave-like tunnelling between branches, on forces from r²SCAN+rVV10", "program": "The DFT code, phono3py 4.13 and FourPhonon 1.3, with our own scripts for the force constants", "known_error": "In our test of r²SCAN near 300 K on 7 crystals with such strongly damped phonons, it was typically a factor of 1.4 from the measured value, and mostly too low."}, "notes": ["The crystal is taken as perfectly ordered, and any mixing of its elements on one kind of site, as in a solid solution, would usually lower the conductivity, and greatly if their masses differ widely.", "The conductivity is a mean over directions, for the perfect lattice as it is at 0 K, whether or not that survives to this temperature.", "The force constants were fitted to the forces in 142 randomly displaced supercells, with Born charges found by perturbation theory with r²SCAN.", "The strongest bonds set the cubic forces' share, which says little of a loosely held atom.", "The carriers' medians are weighted by the heat that each mode carries, and that of the free path needn't be the product of the other two. These medians follow whichever modes still carry the heat, so more scattering can raise them.", "The carriers' speed along a direction is only its part that way, and the figures that name no direction are of the mean.", "Branches are counted from the lowest at each wavevector.", "The phonons' mesh has 945 wavevectors, and a listed mode's share of the heat is that of all its equivalent wavevectors together. The modes nearest Γ also stand for the longer waves that the mesh misses, so their shares, and those of the lowest frequencies, depend on the mesh. The four-phonon rates are sampled at random, so the lifetime and share of a mode that is scattered mostly that way can be far off.", "Tunnelling between branches is in the conductivity, and is left out of the shares of the heat and of the medians.", "An element's sites are numbered in the order in which the structure lists them.", "Wavevectors q are in the reciprocal axes of the conventional cell.", "The remaining notes are on the crystal's structure and ground state.", "The gap in r²SCAN+rVV10 is typically 20 to 30% too narrow, by our tests."], "caution": "Some of these results are doubtful; see the notes after them.", "values": {"conductivity_W_per_m_K": 1.7, "conductivity_by_axis_W_per_m_K": {"a": 1.2, "b": 2.4, "c": 1.5}, "principal_conductivities_W_per_m_K": [1.1, 1.8, 2.4], "isotopically_pure_conductivity_W_per_m_K": 1.8, "conductivity_in_100_nm_grains_W_per_m_K": 1.1, "conductivity_by_axis_within_one_100_nm_grain_W_per_m_K": {"a": 0.77, "b": 1.6, "c": 0.93}, "frequency_below_which_heat_is_carried_in_100_nm_grains_cm-1": {"50%": 42, "90%": 221}, "percent_of_heat_by_the_lowest_three_branches_in_100_nm_grains": 59, "lattice_thermal_diffusivity_mm2_per_s": 1.3, "isochoric_heat_capacity_MJ_per_m3_K": 1.39, "heat_carriers": {"median_free_path_nm": 48, "median_speed_km_per_s": 2.1, "median_lifetime_ps": 19, "percent_of_heat_capacity_that_carries_half_the_heat": 0.44}, "heat_carriers_along_the_best_direction": {"median_speed_km_per_s": 1.8, "median_lifetime_ps": 12, "percent_of_heat_capacity_that_carries_half_the_heat": 0.4}, "heat_carriers_along_the_worst_direction": {"median_speed_km_per_s": 1.3, "median_lifetime_ps": 19, "percent_of_heat_capacity_that_carries_half_the_heat": 0.28}, "frequency_below_which_heat_is_carried_cm-1": {"50%": 29, "90%": 128}, "percent_of_heat_by_frequency_cm-1": {"0 to 25": 42, "25 to 50": 31, "50 to 75": 8, "75 to 100": 6, "100 to 125": 2, "125 to 150": 1, "150 to 175": 1, "175 to 200": 1, "200 to 225": 2, "225 to 250": 1, "over 250": 5}, "percent_of_heat_by_branch": {"1": 20, "2": 40, "3": 14, "4": 4, "5": 3, "6": 1, "7 to 30": 18}, "modes_that_carry_the_most_heat": [{"branch": 2, "at": "q = (1/9, 0, 0)", "equivalent_wavevectors": 2, "frequency_cm-1": 12, "speed_km_per_s": 2.3, "lifetime_ps": 330, "percent_of_heat": 7.0}, {"branch": 2, "at": "q = (0, 0, 1/7)", "equivalent_wavevectors": 2, "frequency_cm-1": 12, "speed_km_per_s": 2.5, "lifetime_ps": 270, "percent_of_heat": 5.3}, {"branch": 2, "at": "q = (0, 1/15, 0)", "equivalent_wavevectors": 2, "frequency_cm-1": 15, "speed_km_per_s": 2.6, "lifetime_ps": 150, "percent_of_heat": 4.0}, {"branch": 3, "at": "q = (0, 1/15, 0)", "equivalent_wavevectors": 2, "frequency_cm-1": 25, "speed_km_per_s": 4.5, "lifetime_ps": 35, "percent_of_heat": 2.8}, {"branch": 1, "at": "q = (0, 1/15, 0)", "equivalent_wavevectors": 2, "frequency_cm-1": 9, "speed_km_per_s": 1.8, "lifetime_ps": 210, "percent_of_heat": 2.7}, {"branch": 2, "at": "q = (1/9, 1/15, −1/7)", "equivalent_wavevectors": 4, "frequency_cm-1": 21, "speed_km_per_s": 2.4, "lifetime_ps": 51, "percent_of_heat": 1.9}, {"branch": 1, "at": "q = (0, 1/15, 1/7)", "equivalent_wavevectors": 4, "frequency_cm-1": 14, "speed_km_per_s": 2.0, "lifetime_ps": 63, "percent_of_heat": 1.7}, {"branch": 3, "at": "q = (1/9, 1/15, 0)", "equivalent_wavevectors": 4, "frequency_cm-1": 32, "speed_km_per_s": 4.1, "lifetime_ps": 15, "percent_of_heat": 1.7}], "heat_capacity_weighted_anharmonic_linewidth_percent_of_frequency": 4.8, "that_linewidth_without_four_phonon_scattering_percent": 3.0, "cubic_forces_at_classical_thermal_displacements_percent_of_harmonic": 19, "four_phonon_percent_of_heat_carrying_phonons_scattering": 31, "tunnelling_percent_of_conductivity": 9}, "structure": {"cell": {"a": 6.703, "b": 4.049, "c": 10.337, "beta": 103.45}, "sites": [["Y", "2e", 0.0178, 0.25, 0.334], ["In", "2e", 0.479, 0.25, 0.8231], ["S", "2e", 0.2149, 0.25, 0.5923], ["S", "2e", 0.6863, 0.25, 0.107], ["S", "2e", 0.8098, 0.25, 0.7706]], "relaxed_in": "r²SCAN+rVV10", "starting_structure": "a calculated one from the Alexandria database"}, "ground_state": {"method": "r²SCAN+rVV10", "program": "dft", "energy_above_hull_meV_per_atom": 81, "magnetic_order": "none"}, "notes_on_the_results": {"notes": ["The direction of the lowest principal value lies 26° from a.", "The conductivity would be 60% higher without four-phonon scattering, and 1% lower in the relaxation-time approximation.", "Our own correction for the longest sound waves, which phono3py's mesh samples poorly, gives 15% of the conductivity.", "The grains' walls are taken to scatter every phonon. The conductivity in grains includes 0.17 W/(m K) of tunnelling, which was calculated again with the walls' scattering added to the modes' widths. The values by axis within one grain include tunnelling.", "Tunnelling isn't calculated again for the mean values without four-phonon scattering and with one isotope of each element, but is held at 0.17 W/(m K).", "By the fitted force constants, the lowest optical mode at Γ is 38 cm⁻¹, with 45% of its kinetic energy on S (25% on S3 and 13% on S2), 40% on In and 16% on Y; and the lowest mode of the waves that double the cell, at q = (1/2, 0, 1/2), is 29 cm⁻¹, moving the atoms mostly along b, with 36% of its kinetic energy on Y, 33% on In and 32% on S (13% on S1 and 11% on S3). Under 40 cm⁻¹ the fit can be off by tens of cm⁻¹, and can hide a weak instability. A mode can be low because its atoms are heavy, so these shares needn't show which atom is held most loosely.", "At 300 K its phonons are strongly damped. Heat then also shifts their frequencies, which is left out, and can change the value by a third or more.", "A separate calculation of its harmonic spectrum, by frozen waves, found no imaginary mode at its own wavevectors."]}, "run_times": {"this_property": ["Drawing of randomly displaced supercells: 1 s on 4 vCPUs (AMD EPYC).", "r²SCAN+rVV10 single point, 146 runs: from 6 s (30 atoms, 8 k-points) to 26 s (50 atoms, 24 k-points) on 16 vCPUs, summing to 28 min.", "r²SCAN DFPT permittivity and Born charges with their ground state (10 atoms, 60 k-points, further k-points of its own for the field's response): 22 s on 16 vCPUs (AMD EPYC).", "phono3py and FourPhonon, phonon Boltzmann transport with three-phonon scattering and randomly sampled four-phonon processes, after a fit of force constants to given forces (10 atoms, 945 three-phonon q-points): 9.0 min on 16 vCPUs (AMD EPYC).", "Together these used 10 vCPU-hours."]}}